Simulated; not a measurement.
{"formula": "SrSb2S4", "space_group": "Cmcm", "property": "refractive index and optical absorption", "method": {"name": "r²SCAN+rVV10 by independent particles, moved to HSE06's gap, without excitons, local fields, phonons or spin–orbit coupling", "program": "dft", "known_error": "In our tests on 54 crystals with direct gaps over 1.2 eV, it missed the refractive index measured below the gap by 3% on average, while Abbe numbers were about a quarter too high, and absorption near the edge was often only half the measured."}, "notes": ["If p, d or f levels of Sb form a band edge, spin–orbit coupling mixes them, which can brighten a weak or forbidden transition, though not one that parity forbids, and can shrink the spread between polarisations.", "Coordinates of k are in the reciprocal axes of the conventional cell.", "The remaining notes are on the crystal's structure and ground state.", "With spin–orbit coupling a gap in r²SCAN+rVV10 is usually too narrow, so it needn't be nearer the real one than the gap without."], "caution": "Some of these results are doubtful; see the notes after them.", "structure": {"cell": {"a": 3.956, "b": 12.967, "c": 13.392}, "sites": [["Sr", "4c", 0, 0.1116, 0.25], ["Sb", "8f", 0, 0.3664, 0.0702], ["S", "4a", 0, 0, 0], ["S", "4c", 0, 0.4464, 0.25], ["S", "8f", 0, 0.2697, 0.6166]], "relaxed_in": "r²SCAN+rVV10", "starting_structure": "a calculated one from the Alexandria database"}, "values": {"refractive_index_at_long_wavelengths": 3.71, "electronic_permittivity": 13.8, "refractive_index_at_589_nm": 4.34, "refractive_index_at_589_nm_by_polarisation": {"along a": 4.53, "along b": 4.38, "along c": 4.32}, "birefringence_at_long_wavelengths": 0.547, "birefringence_at_589_nm": 0.209, "abbe_number": null, "onset_of_direct_absorption_at_1_per_μm_eV": 0.96, "onset_above_band_gap_eV": 0.27, "onset_of_direct_absorption_at_10_per_μm_eV": 1.66, "direct_absorption_at_589_nm_per_μm": 32, "efficiency_of_an_ideal_solar_cell_0.5_μm_thick_by_direct_absorption_percent": 19.9}, "ground_state": {"method": "r²SCAN+rVV10", "program": "dft", "energy_above_hull_meV_per_atom": 74, "magnetic_order": "none"}, "notes_on_the_results": {"notes": ["Every transition is moved up by 0.24 eV, which makes the least direct gap 0.70 eV, as in HSE06. That is also its band gap.", "The transition across r²SCAN+rVV10's least direct gap, at the zone-boundary point k = (0, 1, 0), is weak: its Kane energy 2|p|²/m is 0.68 eV, as a mean over polarisations (0.00 along a, 2.1 along b and 0.00 along c). The first transition at that point whose mean Kane energy is 1 eV or more lies 0.44 eV higher.", "Some polarisation reaches 1 per μm at 0.76 eV, and at 1.04 eV all of them do, a spread of 0.28 eV. By axis, it is first reached at 1.04 eV along a, 0.76 eV along b and 1.00 eV along c.", "Up to 8 eV, the mean ε₂, smoothed by 0.1 eV, has peaks of 17 at 3.8 eV and 16 at 4.3 eV.", "Light of 589 nm lies above the direct gap, so the index there is the real part of a complex one, which we haven't tested and which can change fast with the wavelength. The mean index doesn't rise from 656 nm to 486, where it is 4.50 and 3.91, so it has no Abbe number.", "Sunlight (AM1.5G) offers 60.8 mA/cm² above the band gap of 0.70 eV, of which a film 500 nm thick on a mirror, with no reflection at its front, absorbs 51.7. With only the radiative loss of a perfect absorber with that gap, a film's efficiency would be 19.9%.", "Spin–orbit coupling, which is left out, narrows the least direct gap by 0.14 eV, and may move the onsets by as much.", "The onsets share the error of HSE06's gap. In our tests on 27 semiconductors to which it gave under 1 eV, HSE06 missed the measured gap by 0.2 eV on average.", "The remaining notes are on the crystal's structure and ground state.", "The crystal lies 74 meV per atom above another structure of this formula, one built by analogy with a form of BaSb₂S₄, in space group P2_1/c.", "In r²SCAN+rVV10, a gap as narrow as this crystal's is often half the real one, or less."]}, "run_times": {"this_property": ["HSE06 single point with band energies (14 atoms, 54 k-points, bands at 5 k-points): 26 s on 16 vCPUs (AMD EPYC).", "r²SCAN+rVV10 single point with independent-particle optics (14 atoms, 96 k-points, 137 bands, k·p interpolation between the k-points): 82 s on 4 vCPUs (AMD EPYC).", "r²SCAN+rVV10 single point with independent-particle optics (14 atoms, 96 k-points, 1 k-point for the optics, 28 empty bands): 35 s on 4 vCPUs (AMD EPYC).", "Together these used 15 vCPU-minutes."]}}